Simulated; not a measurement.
{"formula": "BaAl2O(BO3)2", "space_group": "R32", "property": "elastic stiffness", "method": {"name": "r²SCAN, from the stresses under strains of about 1% with the atoms relaxed, at 0 K", "program": "dft", "known_error": "In our tests of r²SCAN on semiconductors and insulators without moments, the bulk modulus was typically 6% from the measured one (167 crystals), and the shear modulus 4%, mostly too high (57)."}, "notes": ["The constants are the independent ones, in Voigt's notation, with x along a and y in the plane of a and b.", "The first three moduli are a polycrystal's, as Hill's means of Reuss's and Voigt's bounds, and they give the sound speeds and the Debye temperature. The hydrostatic bulk modulus is a single crystal's, in the limit of zero pressure. The minimum conductivity is Cahill's estimate of what vibrations alone would carry in the same solid fully disordered, at high temperature, and isn't the crystal's.", "An elastically stable crystal can still have unstable vibrations.", "The remaining notes are on the crystal's structure and ground state.", "The gap in r²SCAN is typically 20 to 30% too narrow, by our tests."], "caution": "Some of these results are doubtful; see the notes after them.", "structure": {"cell": {"a": 5.022, "c": 24.519}, "sites": [["Ba", "3a", 0, 0, 0], ["Al", "6c", 0, 0, 0.4315], ["B", "6c", 0, 0, 0.2632], ["O", "3b", 0, 0, 0.5], ["O", "18f", 0.0269, 0.5748, 0.9328]], "relaxed_in": "r²SCAN", "starting_structure": "a calculated one from the Materials Project"}, "values": {"bulk_modulus_GPa": 95.9, "shear_modulus_GPa": 29.5, "young_modulus_GPa": 80.2, "poisson_ratio": 0.36, "elastically_stable": true, "elastic_constants_GPa": {"C11": 186, "C12": 57.1, "C13": 68.6, "C33": 118, "C44": 12.4, "C14": 6.6}, "density_g_per_cm3": 3.02, "hydrostatic_bulk_modulus_GPa": 94.2, "bulk_modulus_bounds_GPa": [94.2, 97.6], "shear_modulus_bounds_GPa": [21.5, 37.5], "universal_anisotropy_index": 3.8, "bulk_over_shear_modulus": 3.25, "young_moduli_along_x_y_z_GPa": [139, 139, 79.5], "linear_compressibilities_along_x_y_z_per_TPa": [2.58, 2.58, 5.47], "longitudinal_sound_speed_km_per_s": 6.69, "transverse_sound_speed_km_per_s": 3.12, "mean_sound_speed_km_per_s": 3.52, "debye_temperature_K": 426, "minimum_lattice_thermal_conductivity_W_per_m_K": 1.2}, "ground_state": {"method": "r²SCAN", "program": "dft", "energy_above_hull_meV_per_atom": 18, "magnetic_order": "none"}, "notes_on_the_results": {"notes": ["The crystal is so anisotropic that its polycrystal's shear modulus, and what follows from that, is only a rough guide."]}, "run_times": {"this_property": ["r²SCAN relaxation in a fixed cell for the elastic constants, 4 runs (12 atoms, 108 k-points): from 11 s (5 steps) to 30 s (9 steps) on 16 vCPUs (Intel Xeon), summing to 83 s.", "r²SCAN relaxation in a fixed cell for the elastic constants (12 atoms, 108 k-points, 1 step): 12 s on 4 vCPUs (Intel Xeon).", "Together these used 23 vCPU-minutes."]}}